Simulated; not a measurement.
{"formula": "SrTa2O6", "space_group": "Pnma", "property": "relaxed structure and ground state", "method": {"name": "PBE0", "program": "dft", "in_general": "The crystal is relaxed with density functional theory in a plane-wave PAW code, using PBE0, a hybrid functional with a quarter of exact exchange, with spin. DFT starts from a learned potential's guess (PET-MAD or PET-OMat) where that lies near the starting structure, and from the starting structure too where the guess goes far. A few collinear magnetic orders are tried wherever a moment survives, and the relaxation keeps the starting symmetry unless such an order lowers it. All this is at 0 K, for perfectly ordered crystals, without zero-point energy, spin–orbit coupling, a Hubbard U or long-range dispersion forces. Here r²SCAN relaxes each crystal first and searches its magnetic orders. PBE0 then relaxes it again on a coarser k-mesh, and its energy is corrected to the usual mesh by the change that r²SCAN shows between the two. In HSE06, where we tested it, that leaves an error of about 2 meV per atom in an insulator, and up to 20 in a metal. Where both functionals give a crystal no moments and a gap of over 0.15 eV, and r²SCAN shows that the coarser mesh displaces its structure, that is corrected in the same way."}, "values": {"volume_Å3_per_atom": 13.18, "density_g_per_cm3": 7.64, "formation_energy_eV_per_atom": -3.15, "band_gap_eV": 5.59, "least_direct_gap_eV": 5.59, "magnetic_order": "none"}, "structure": {"cell": {"a": 11.05, "b": 7.633, "c": 5.626}, "sites": [["Sr", "4c", 0.0394, 0.25, 0.038], ["Ta", "8d", 0.1422, 0.504, 0.5353], ["O", "4c", 0.1453, 0.25, 0.4699], ["O", "4c", 0.3702, 0.25, 0.1356], ["O", "8d", 0.0234, 0.5327, 0.2822], ["O", "8d", 0.2147, 0.048, 0.8564]], "relaxed_in": "PBE0", "starting_structure": "a measured one from the Crystallography Open Database", "before_relaxation": {"space_group": "Pnma", "cell": {"a": 11.013, "b": 7.632, "c": 5.621}, "sites": [["Sr", "4c", 0.0387, 0.25, 0.0377], ["Ta", "8d", 0.1426, 0.5042, 0.5362], ["O", "4c", 0.143, 0.25, 0.469], ["O", "4c", 0.371, 0.25, 0.141], ["O", "8d", 0.025, 0.533, 0.28], ["O", "8d", 0.215, 0.049, 0.859]]}}, "measured": ["Measured at an unlisted temperature: a = 11.013 Å, b = 7.632 Å and c = 5.621 Å (Zhurnal Neorganicheskoi Khimii 38, 1071, 1993; COD 1534928). The relaxed volume is 0.4% larger. In the measured cell, the relaxed fractional coordinates put every atom within 0.04 Å of its measured place."], "notes_on_the_results": {"notes": ["Relaxed SrTa₂O₆: space group Pnma, 36 atoms in the primitive cell, 13.18 Å³ per atom, 7.64 g/cm³", "Neighbours: Sr has 8 O at 2.54 to 2.70 Å [1 more O at 3.40 Å]. Ta has 6 O at 1.90 to 2.12 Å [TaO₆ octahedron, uneven bonds, angles 78 to 100°]. O1 has 2 Ta at 1.97 Å (158° apart) and 1 Sr at 2.70 Å. O2 has 2 Ta at 1.97 Å (146° apart) and 1 Sr at 2.62 Å. O3 has 2 Ta at 1.95 and 2.12 Å (102° apart) and 2 Sr at 2.54 and 2.56 Å. O4 has 2 Ta at 1.90 and 2.02 Å (140° apart) and 1 Sr at 2.68 Å. The shortest Ta–Ta distance is 3.17 Å, Sr–Ta 3.59 Å and Sr–Sr 3.94 Å.", "Formation energy: −3.150 eV per atom, from fcc Sr (space group Fm-3m), bcc Ta (space group Im-3m) and O₂ molecules.", "Magnetism: no moments.", "r²SCAN had relaxed the crystal to 13.18 Å³ per atom.", "Band gap (PBE0): 5.59 eV, direct, at Γ. On this structure r²SCAN's gap is 3.80 eV, and direct."]}, "run_times": {"this_calculation": ["The learned potential PET-MAD, first guess at the structure, which DFT may not use (36 atoms): 10 s on 4 vCPUs (AMD EPYC).", "r²SCAN single point, 3 runs (36 atoms): from 8 s to 14 s (both of those: 90 k-points) on 16 vCPUs (AMD EPYC), summing to 36 s.", "r²SCAN single point (36 atoms, 8 k-points): 12 s on 4 vCPUs (AMD EPYC).", "r²SCAN relaxation (36 atoms, 24 k-points, 6 steps): 14 s on 16 vCPUs (AMD EPYC).", "PBE0 relaxation (36 atoms, 8 k-points, 5 steps): 59 s on 16 vCPUs (AMD EPYC).", "r²SCAN single point with band energies (36 atoms, 24 k-points, bands at 58 k-points): 20 s on 16 vCPUs (AMD EPYC).", "r²SCAN single point with band energies (36 atoms, 24 k-points, bands at 4 k-points): 25 s on 4 vCPUs (AMD EPYC).", "PBE0 single point (36 atoms, 18 k-points): 29 s on 16 vCPUs (AMD EPYC).", "Together these used 45 vCPU-minutes."]}}